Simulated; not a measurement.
{"formula": "Na3GaCr2S6", "space_group": "C2/m", "property": "effective masses", "method": {"name": "r²SCAN without spin–orbit coupling or phonons, as the bare bands' conductivity masses, averaged over each edge's carriers at 300 K", "program": "The DFT code and BoltzTraP2 26.3.1"}, "notes": ["A carrier's mass is the harmonic mean over directions.", "The distance to the next band is the least at one k-point, among the states within 0.1 eV of the edge.", "The masses are averaged over magnetic domains.", "The moments are held in their order, which a real crystal may have lost at 300 K. Another order, even of nearly the same energy, can halve or double a heavy mass.", "The remaining notes are on the crystal's structure and ground state.", "r²SCAN can choose the wrong magnetic order, or give one to a crystal that really has none."], "caution": "Some of these results are doubtful; see the notes after them.", "values": {"electron_mass_mₑ": 4.1, "electron_masses_by_direction_mₑ": {"at 5° from a": 3.3, "along b": 3.9, "at 5° from the normal to the ab plane": 5.8}, "electron_density_of_states_mass_mₑ": 5.8, "effective_density_of_conduction_states_at_300_K_per_cm3": 3.5e+20, "distance_to_the_next_conduction_band_of_its_spin_eV": 0.0, "hole_mass_mₑ": 2.0, "hole_masses_by_direction_mₑ": {"along a": 1.3, "along b": 1.6, "normal to the ab plane": 11}, "hole_density_of_states_mass_mₑ": 3.1, "effective_density_of_valence_states_at_300_K_per_cm3": 1.4e+20, "distance_to_the_next_valence_band_of_its_spin_eV": 0.0}, "structure": {"cell": {"a": 6.205, "b": 10.762, "c": 6.814, "beta": 107.73}, "sites": [["Na", "2a", 0, 0, 0], ["Na", "4g", 0, 0.334, 0], ["Ga", "2d", 0, 0.5, 0.5], ["Cr", "4h", 0, 0.167, 0.5], ["S", "4i", 0.2292, 0, 0.7016], ["S", "8j", 0.2362, 0.3314, 0.7023]], "relaxed_in": "r²SCAN", "starting_structure": "a calculated one from the Alexandria database"}, "ground_state": {"method": "r²SCAN", "program": "dft", "energy_above_hull_meV_per_atom": 39, "magnetic_order": "antiferromagnetic"}, "notes_on_the_results": {"notes": ["The magnetic cell is twice as large as the crystal's primitive cell. That folds the bands, so the next band can be the same one, brought from another wavevector.", "The remaining notes are on the crystal's structure and ground state.", "Without a U, the gap in r²SCAN of a compound with moments on an open d shell can be several times too narrow."], "on_the_method": {"known_error": "We have no test on magnets or on bands as narrow as its electrons', whose masses depend strongly on the functional, and whose real carriers often hop as small polarons."}}, "run_times": {"this_property": ["r²SCAN single point with band energies, 6 runs (24 atoms, 96 k-points, spin-polarised): from 19 s (bands at 2 k-points) to 2.8 min (bands at 306 k-points) on 16 vCPUs (Intel Xeon), summing to 7.8 min.", "BoltzTraP2, band interpolation and Boltzmann transport (24 atoms, 24 bands, 613 irreducible k-points): 12 s on 4 vCPUs (AMD EPYC).", "Together these used 2.1 vCPU-hours."]}}